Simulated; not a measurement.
{"formula": "YScFe4B4", "space_group": "P4/mmm", "property": "electric field gradients and quadrupole couplings", "method": {"name": "r²SCAN", "program": "dft", "known_error": "In our tests on 74 crystals, none a known magnet or with a U, 83 quadrupole couplings lay typically 10% from the measured ones, but small ones can be far off, and in four salts with nearly degenerate d orbitals Fe's Mössbauer splittings were mostly 1.6 to 3 times too large."}, "notes": ["The gradients are for atoms at rest. Vzz is the tensor's principal value of largest size. A coupling is the size of eQVzz/h, for the isotope's tabulated quadrupole moment Q (Stone, IAEA, INDC(NDS)-0833, 2021). A site's number counts its element's sites in the structure's order.", "The gradients are those of the magnetic state, whose order, uneven filling of the orbitals or slight distortion can give a site a gradient or an asymmetry that the structure's symmetry forbids. Where it makes a site's atoms differ, the largest is given. An NQR line leaves out the hyperfine field of that order, which would split it.", "The remaining notes are on the crystal's structure and ground state.", "r²SCAN puts the magnetic metals Cr, Fe and Co too low in energy beside many of their compounds, so one that has been made can seem unstable, most of all where that element is among its competing phases.", "r²SCAN can give a metal moments that are too large, or that the real one lacks, and can choose the wrong order."], "caution": "Some of these results are doubtful; see the notes after them.", "values": {"sites": {"Y": {"Vzz_1e21_V_per_m2": -7.41, "asymmetry": 0.0}, "Sc": {"Vzz_1e21_V_per_m2": -2.85, "asymmetry": 0.0, "isotope": "45Sc", "quadrupole_coupling_size_MHz": 15.2, "highest_NQR_line_MHz": 3.25}, "Fe": {"Vzz_1e21_V_per_m2": 0.53, "asymmetry": 0.7}, "B1": {"Vzz_1e21_V_per_m2": -0.31, "asymmetry": 0.0, "Vzz_axis": "along c (towards a neighbouring B)", "isotope": "11B", "quadrupole_coupling_size_MHz": 0.303, "highest_NQR_line_MHz": 0.151}, "B2": {"Vzz_1e21_V_per_m2": 0.81, "asymmetry": 0.0, "Vzz_axis": "along c", "isotope": "11B", "quadrupole_coupling_size_MHz": 0.795, "highest_NQR_line_MHz": 0.397}}}, "structure": {"cell": {"a": 3.422, "c": 9.544}, "sites": [["Y", "1a", 0, 0, 0], ["Sc", "1d", 0.5, 0.5, 0.5], ["Fe", "4i", 0, 0.5, 0.2634], ["B", "2g", 0, 0, 0.4034], ["B", "2h", 0.5, 0.5, 0.1377]], "relaxed_in": "r²SCAN", "starting_structure": "a calculated one, made by putting other elements into a structure from the Materials Project or the Crystallography Open Database and relaxing it with the learned potential PET-OMat"}, "ground_state": {"method": "r²SCAN", "program": "dft", "energy_above_hull_meV_per_atom": 60, "magnetic_order": "antiferromagnetic"}, "notes_on_the_results": {"notes": ["By Löwdin's projections, B1's p orbital along the axis of Vzz holds 0.95 electrons, and the two across it 0.95 each on average; B2's p orbital along the axis of Vzz holds 0.84 electrons, and the two across it 0.95 each on average. These counts move charge from anions to cations, so they compare only between sites with like neighbours, and to about 0.03 electron. In our tests an imbalance of under 0.2 electron followed the gradient poorly.", "At Y, Sc and Fe, a coarser mesh of k-points may change the gradient by up to a quarter, or by 0.04 × 10²¹ V/m² where it is small."]}, "run_times": {"this_property": ["r²SCAN single point with electric field gradients, 2 runs (20 atoms, spin-polarised): 22 s (400 k-points) and 28 s (900 k-points) on 16 vCPUs (AMD EPYC).", "r²SCAN single point (20 atoms, 400 k-points, spin-polarised): 33 s on 16 vCPUs (AMD EPYC).", "Together these used 22 vCPU-minutes."]}}